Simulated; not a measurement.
{"formula": "Zr2Pd2AgAuIn2", "space_group": "P-4m2", "property": "relaxed structure and formation energy", "method": {"name": "r²SCAN", "program": "dft", "known_error": "On alloys and other crystals with few anions or none in our tests, it missed measured formation enthalpies by 0.05 eV per atom and volumes by 1.5% on average. Its competing phases and elements may have used any of our builds. Put on one zero, their energies agreed within 0.13 meV per atom in nine of ten, but about one magnetic run in fifty ended in another state."}, "notes": ["A learned potential took the relaxation's first steps, and DFT finished it. No distortion of lower symmetry was looked for, except any that an order of spins or orbitals brings, so the crystal may be unstable against one.", "The values with spin–orbit coupling rest on a further run, with no atom moved. All the others leave it out.", "The hull is built from a list of measured and predicted phases of these elements, in the same method. Most of those were relaxed by a learned potential and then loosely by DFT, which in a few left the potential's cell as it was.", "In our tests the cohesive energies of 22 transition metals missed by 0.4 eV per atom on average, and a compound carries its elements' errors in proportion.", "The states at the Fermi level are averaged over about 0.1 eV.", "A label such as Pd1 counts that element's sites, in the structure's order.", "Our list of phases has no other structure of this formula, so none was compared."], "values": {"formation_energy_eV_per_atom": -0.559, "energy_above_hull_meV_per_atom": 48, "cohesive_energy_eV_per_atom": 4.39, "band_gap_eV": 0.0, "states_at_fermi_level_per_eV_per_atom": 0.39, "unenhanced_sommerfeld_coefficient_mJ_per_K2_per_mol_of_atoms": 0.92, "density_g_per_cm3": 10.4, "volume_Å3_per_atom": 18.55, "magnetic_order": "none", "formation_energy_with_spin_orbit_eV_per_atom": -0.566, "band_gap_with_spin_orbit_eV": 0.0, "states_at_fermi_level_with_spin_orbit_per_eV_per_atom": 0.4, "dimensions_of_bonding": 3, "is_polar": false, "nearest_neighbours_Å": {"Zr–Au": 2.86, "Zr–Pd": 2.86, "Ag–In": 2.87, "Pd–In": 2.87}, "neighbours": {"Zr": "4 Pd (2 at 2.86 and 2 at 2.91 Å), 2 Au at 2.86 Å, 2 Ag at 2.91 Å and 6 In (1 at 3.32 and 5 at 3.34 Å)", "Pd1": "4 In at 2.87 Å, 4 Zr at 2.91 Å, 2 Au at 3.33 Å and 4 Ag at 3.34 Å", "Pd2": "4 Zr at 2.86 Å, 4 In at 2.91 Å, 2 Ag at 3.33 Å and 4 Au at 3.34 Å", "Ag": "4 In at 2.87 Å, 4 Zr at 2.91 Å and 6 Pd (2 at 3.33 and 4 at 3.34 Å)", "Au": "4 Zr at 2.86 Å, 4 In at 2.91 Å and 6 Pd (2 at 3.33 and 4 at 3.34 Å)", "In": "4 Pd (2 at 2.87 and 2 at 2.91 Å), 2 Ag at 2.87 Å, 2 Au at 2.91 Å and 6 Zr (1 at 3.32 and 5 at 3.34 Å)"}, "lowest_mixture_of_other_formulas": [{"formula": "Pd2ZrIn", "space_group": "Fm-3m", "share_of_atoms": 0.5, "formation_energy_eV_per_atom": -0.752, "structure_is_from": "the Materials Project"}, {"formula": "ZrAuIn", "space_group": "F-43m", "share_of_atoms": 0.375, "formation_energy_eV_per_atom": -0.617, "structure_is_from": "the Materials Project"}, {"formula": "Ag", "share_of_atoms": 0.125}], "energy_above_that_mixture_meV_per_atom": 48}, "structure": {"cell": {"a": 4.718, "c": 6.666}, "sites": [["Zr", "2g", 0, 0.5, 0.2569], ["Pd", "1a", 0, 0, 0], ["Pd", "1c", 0.5, 0.5, 0.5], ["Ag", "1b", 0.5, 0.5, 0], ["Au", "1d", 0, 0, 0.5], ["In", "2g", 0, 0.5, 0.7553]], "relaxed_in": "r²SCAN", "before_relaxation": {"source": "a calculated one from the Open Quantum Materials Database", "space_group": "P-4m2", "cell": {"a": 4.749, "c": 6.7}, "sites": [["Zr", "2g", 0, 0.5, 0.2558], ["Pd", "1a", 0, 0, 0], ["Pd", "1c", 0.5, 0.5, 0.5], ["Ag", "1b", 0.5, 0.5, 0], ["Au", "1d", 0, 0, 0.5], ["In", "2g", 0, 0.5, 0.7539]]}}, "notes_on_the_results": {"notes": ["The formation energy is relative to ω-Zr (lower in r²SCAN than its usual form), fcc Pd (ferromagnetic in r²SCAN, unlike the real metal; the moments lower that metal by about 10 meV per Pd atom), fcc Ag, fcc Au and tetragonal In.", "No lower state came from starting with parallel or opposed spins."]}, "run_times": {"relaxation_and_ground_state": ["The learned potential PET-MAD, first guess at the structure, which DFT may not use (8 atoms): 63 s on 4 vCPUs (AMD EPYC).", "r²SCAN single point, 10 runs: from 10 s (8 atoms, 216 k-points, light settings) to 41 s (16 atoms, 128 k-points, spin-polarised, light settings) on 4 vCPUs (AMD EPYC), summing to 3.7 min.", "r²SCAN single point, 2 runs (16 atoms, spin-polarised, light settings): 17 s (108 k-points) and 18 s (128 k-points) on 16 vCPUs (AMD EPYC).", "r²SCAN relaxation (8 atoms, 256 k-points, 4 steps): 27 s on 4 vCPUs (AMD EPYC).", "r²SCAN single point with band energies (8 atoms, 294 k-points, bands at 157 k-points): 35 s on 4 vCPUs (AMD EPYC).", "r²SCAN single point with density of states (8 atoms, 108 k-points, 864-point k-mesh for the density of states): 22 s on 4 vCPUs (AMD EPYC).", "r²SCAN+SOC single point with density of states (8 atoms, 108 k-points, 864-point k-mesh for the density of states): 23 s on 16 vCPUs (AMD EPYC).", "Together these used 40 vCPU-minutes."]}}